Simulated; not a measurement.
{"formula": "SrAg4Ga2", "space_group": "P4_2/mnm", "property": "plasma frequency and Fermi velocity", "method": {"name": "r²SCAN", "program": "The DFT code and BoltzTraP2 26.3.1", "known_error": "In our tests on 28 metals, its plasma frequencies missed the measured ones by 13% in the median and were mostly too high, most of all in the magnets Fe and FeSn, at 1.7 and 2.6 times the measured."}, "notes": ["BoltzTraP2 interpolated the bands from 483 irreducible k-points. The sums over the Fermi surface are at 300 K, without spin–orbit coupling. The plasma frequency is Drude's, unscreened. All electrons are taken to have one mean free path λ, which isn't calculated. Correlations that make electrons heavier are left out."], "caution": "The crystal's structure or ground state is in some doubt; see the notes after the results.", "structure": {"cell": {"a": 8.258, "c": 4.129}, "sites": [["Sr", "2a", 0, 0, 0], ["Ag", "8i", 0.1626, 0.5831, 0], ["Ga", "4f", 0.2816, 0.2816, 0]], "relaxed_in": "r²SCAN", "starting_structure": "a calculated one from the Alexandria database"}, "values": {"plasma_frequency_eV": 4.87, "rms_fermi_velocity_1e5_m_per_s": 7.13, "resistivity_times_mean_free_path_1e-16_ohm_m2": 15.8, "lowest_plasma_frequency_eV": 4.72, "highest_plasma_frequency_eV": 5.17, "resistivity_times_mean_free_path_along_best_axis_1e-16_ohm_m2": 14.2, "resistivity_times_mean_free_path_along_worst_axis_1e-16_ohm_m2": 16.7}, "ground_state": {"method": "r²SCAN", "program": "dft", "energy_above_hull_meV_per_atom": 43, "magnetic_order": "none"}, "notes_on_the_results": {"notes": ["The plasma frequency is 4.72 eV in the ab plane and 5.17 along c, with a root mean square of 4.87. On their own k-mesh, these sums have 0.36 states per eV and atom at the Fermi level.", "The resistivity times λ is 16.7 × 10⁻¹⁶ Ω m² in the ab plane and 14.2 along c, with a harmonic mean of 15.8.", "The remaining notes are on the crystal's structure and ground state.", "Another structure of this formula, one from Alexandria in space group Cmmm, lies 23 meV per atom below the crystal."]}, "run_times": {"this_property": ["r²SCAN single point with band energies, 7 runs (14 atoms, 160 k-points): from 11 s (bands at 40 k-points) to 36 s (bands at 320 k-points) on 16 vCPUs (Intel Xeon), summing to 2.4 min.", "BoltzTraP2, band interpolation and Boltzmann transport, 4 runs (14 atoms, 8 bands): from 5 s (40 irreducible k-points) to 7 s (483 irreducible k-points) on 4 vCPUs (AMD EPYC), summing to 24 s.", "Together these used 40 vCPU-minutes."]}}